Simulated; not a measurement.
{"material": "anatase TiO₂ with 2 Te for Ti in 8 formula units, with its cations in a quasi-random order, stress-free", "wanted": "its permittivity, soft modes and gap, as a capacitor's dielectric", "series": ["anatase TiO₂ with 2 M for Ti in 8 formula units, with its cations in a quasi-random order, stress-free: M changes", "anatase TiO₂ with n times 1 Te for Ti, with its cations in a quasi-random order, stress-free: the share changes"], "method": "Plane-wave PAW DFT in VASP 6.6.1 (a patched build, r10), at 0 K and without spin, in a neutral periodic cell, Ti₆Te₂O₁₆. It has a cutoff of 600 eV, mostly the GW potentials, a correction for Pulay stress, and 8 k-points, moved a quarter of a step off Γ. Its cations' order is the one in that cell whose pair correlations are nearest to a random alloy's. The learned potential PET-MAD searched for distortions from 34 shaken starts, and PBEsol relaxed its lowest minimum. Each functional relaxed the atoms and the lattice itself, and went on downhill wherever a vibration at Γ was unstable, alone or with a strain, whose stiffness was taken from the learned potential. So only distortions with this cell's period were tried. Force constants are by central differences: along all 69 directions in PBEsol, and along the soft and polar ones (16 in r²SCAN+rVV10 and 19 in the LDA) in the others, with PBEsol's between the rest. Optical permittivities and Born charges are by perturbation theory, which VASP doesn't have for meta-GGAs. So each permittivity that is labelled r²SCAN+rVV10 has that functional's structure and forces, but PBEsol's optical part and Born charges on that structure. For fields of 1 MV/cm, the atoms are relaxed at fixed strain under the field's forces on their zero-field Born charges, with the symmetry that the field leaves. Gaps are on a finer mesh through Γ. A hybrid's is for the r²SCAN+rVV10 structure, as PBEsol's gap there plus the hybrid's change from it on a coarse mesh. The dielectric-dependent hybrid is PBE0 with its share of exact exchange set to 1 over PBEsol's mean optical permittivity there.", "definitions": "Permittivities are relative and at fixed strain, for one domain with classical ions at 0 K, and have no part from moving walls, hopping defects or carriers. a, b and c are the conventional axes of the ideal anatase structure, as this cell deforms them. Where it shears them, values along a, b and c are along the three perpendicular directions that lie nearest to them. A mean is a third of the trace. A numerical range is for every force constant being 0.1 eV/Å² stiffer or softer, and a permittivity is given as over a value where a direction that carries a dipole is too flat to resolve. The permittivity between two fields is the change in electric displacement over the change in field, each applied to the relaxed cell. An axis's soft mode is the lowest transverse vibration that gives at least a tenth of the ions' permittivity along it, or else the one that gives most. Where several give about a tenth, a slight change in the forces can change which that is. A negative frequency is an imaginary one. A polar distortion is one that allows a polarisation which the ions on their ideal sites wouldn't, and may be only a dopant's off-centring. Shifts are from the nearest ideal sites, less the anions' mean shift. Their polarisation has no part from the electrons, and includes that of the atoms that move around a dopant or vacancy, which isn't ferroelectricity. Space groups hold within 0.012 Å, and coordinations are Hoppe's effective ones. A cell's framework is the bonds of the cations on Ti's sites, up to 1.3 times each one's mean length. The cell counts as its phase while it keeps most of the ideal framework's bonds, gains few others, and keeps roughly its shape, so it may be tilted, distorted, or rebuilt around a dopant.", "known_errors": ["Against measurements, where the first method is judged by marks that were set beforehand. In these checks alone, a cell with any polar distortion counts as having a 1/ε of 0, since none of the measured crystals is ferroelectric.", "1/ε of rutile, anatase, SnO₂ and GeO₂ at room temperature, in r²SCAN+rVV10, PBEsol and the LDA: 7 values are off by a mean 27%, 31% and 21%, or with signs −23%, −31% and −19% (mark 20%). That misses.", "1/ε of rutile, titanates and BaZrO₃ under 50 K, in r²SCAN+rVV10, PBEsol and the LDA: 6 values are off by a mean 32%, 49% and 31%, or with signs −27%, −49% and −2.7% (mark 20%). That misses.", "1/ε between undoped oxides or their axes, in r²SCAN+rVV10, PBEsol and the LDA: 20 changes are off by 23%, 24% and 26% of their mean size (mark 50%); the sign is right in 20, 20 and 20 of 20 (mark 80%). That passes. Scored again afterwards, with each polar cell's own permittivity: 20 changes are off by 24%, 26% and 26% of their mean size; the sign is right in 20, 19 and 20 of 20.", "1/ε with doping or alloying, in rutile, perovskites and MgO, where Al in rutile has only a sign, in r²SCAN+rVV10, PBEsol and the LDA: 7 changes are off by 132%, 122% and 136% of their mean size (mark 50%); the sign is right in 8, 5 and 7 of 10 (mark 80%). That misses. Scored again afterwards, with each polar cell's own permittivity: 7 changes are off by 62%, 72% and 63% of their mean size; the sign is right in 8, 6 and 7 of 10.", "SrTiO₃'s permittivity between ±1 MV/cm at room temperature, from a fit that is probably extrapolated, and which of two directions in rutile a field lowers more, in r²SCAN+rVV10, PBEsol and the LDA: 1 value is off by 39%, 54% and 17%, or with signs 39%, 54% and 17% (mark 30%); the sign is right in 1, 1 and 1 of 1 (mark 100%). That misses.", "Undoped oxides' soft modes at room temperature, in r²SCAN+rVV10, PBEsol and the LDA: 11 values are off by a mean 17%, 27% and 15%, or with signs −14%, −27% and −9% (mark 15%). That misses.", "Undoped oxides' lattice constants at room temperature, in r²SCAN+rVV10, PBEsol and the LDA: 12 values are off by a mean 0.2%, 0.3% and 1.2%, or with signs −0.2%, −0.3% and −1.2% (mark 0.5%). That passes.", "Undoped oxides' optical permittivity, which for the first method is PBEsol's on its structure, in r²SCAN+rVV10, PBEsol and the LDA: 7 values are off by a mean 15%, 16% and 15%, or with signs 15%, 16% and 15% (mark 10%). That misses.", "Undoped oxides' gaps, mostly optical ones, in HSE06, the dielectric-dependent hybrid, r²SCAN+rVV10, PBEsol and the LDA: 18 values are off by a mean 8%, 6%, 29%, 42% and 40%, or with signs −2.6%, 3.0%, −29%, −42% and −40% (mark 10%); 11 changes are off by 38%, 20%, 38%, 48% and 43% of their mean size (mark 50%); the sign is right in 10, 11, 10, 9 and 10 of 11 (mark 80%). That passes.", "A ferroelectric cell's permittivity is that of one frozen domain. So a dopant or strain that makes it more polar can lower it here, and yet raise it at room temperature, by bringing the Curie point nearer. No such permittivity has a check against measurements.", "A finer k-mesh moved a soft mode's force constant by up to 0.1 eV/Å² in rutile, anatase and SrTiO₃, which is about 3% of a permittivity of 100, and 30% of one of 1,000. Equivalent axes can differ by as much. Four cases were repeated whole on finer meshes, which moved their gaps by under 1%.", "In the first 63 repeats in Quantum ESPRESSO, with other potentials, PBEsol's 1/ε differed by a median 3%. Soft crystals differed more: KTaO₃'s permittivity was about 330 here and 2,500 there, and BaO's 109 and 75.", "A doped cell is one arrangement, and not an average over them. So the arrangement, and the cell's shape, can decide the sign of a change, and of a trend with the share.", "The learned potential slightly favours polar forms. Of the first 135 cells that were searched again from another seed, two ended lower, by 1 and 4 meV per formula unit. "], "static_permittivity_along_a_b_c": {"r²SCAN+rVV10": [42.5, 24.6, 49.0], "PBEsol": [47.7, 27.4, 49.5], "LDA": [54.2, 25.1, 41.5]}, "mean_static_permittivity": {"r²SCAN+rVV10": 38.7, "PBEsol": 41.5, "LDA": 40.3}, "principal_static_permittivities": {"r²SCAN+rVV10": [23.8, 24.7, 67.6], "PBEsol": [24.6, 27.3, 72.6], "LDA": [25.1, 27.3, 68.5]}, "optical_permittivity_along_a_b_c": {"PBEsol on the r²SCAN+rVV10 structure": [6.04, 5.41, 6.15], "PBEsol": [6.13, 5.48, 6.21], "LDA": [6.37, 5.63, 6.3]}, "along c (the most polarisable axis in PBEsol)": {"static_permittivity's_numerical_range": {"r²SCAN+rVV10": [47.4, 50.8], "PBEsol": [48.0, 51.2], "LDA": [40.6, 42.6]}, "permittivity_between_fields_of_±1_MV_per_cm": {"r²SCAN+rVV10": 49.1, "PBEsol": 49.2, "LDA": 41.6}, "polarisation_gained_in_each_field_uC_per_cm2": {"r²SCAN+rVV10": [4.26, 4.26], "PBEsol": [4.27, 4.27], "LDA": [3.6, 3.6]}, "energy_stored_in_each_field_J_per_cm3": {"r²SCAN+rVV10": [2.12, 2.12], "PBEsol": [2.11, 2.11], "LDA": [1.8, 1.8]}}, "soft_mode_along_a_b_c_per_cm": {"r²SCAN+rVV10": [112, 284, 89], "PBEsol": [113, 62, 113], "LDA": [137, 279, 116]}, "its_share_of_the_ions'_permittivity": {"r²SCAN+rVV10": [0.17, 0.3, 0.11], "PBEsol": [0.24, 0.1, 0.46], "LDA": [0.35, 0.35, 0.21]}, "the_cell's_lowest_and_highest_optical_vibration_per_cm": {"PBEsol": [56, 828]}, "gap_eV": {"r²SCAN+rVV10": 2.45, "PBEsol": 2.05, "LDA": 1.85, "HSE06": 3.5, "dielectric-dependent hybrid": 3.55}, "dielectric-dependent_hybrid's_share_of_exact_exchange": 0.17, "space_group": {"r²SCAN+rVV10": "P-1", "PBEsol": "P-1", "LDA": "P-1"}, "a_b_c_A": {"r²SCAN+rVV10": [3.864, 3.773, 10.745], "PBEsol": [3.868, 3.779, 10.735], "LDA": [3.812, 3.738, 10.67]}, "angles_deg": {"r²SCAN+rVV10": [83.4, 83.9, 89.7], "PBEsol": [83.6, 84.7, 89.6], "LDA": [83.6, 84.4, 89.5]}, "volume_per_formula_unit_A3": {"r²SCAN+rVV10": 38.68, "PBEsol": 38.82, "LDA": 37.59}, "mean_polar_shift_of_Ti_along_a_b_c_A": {"r²SCAN+rVV10": [0.0, 0.0, 0.0], "PBEsol": [0.0, 0.0, 0.0], "LDA": [0.0, 0.0, 0.0]}, "what_explains_them_in_r²SCAN+rVV10": {"by_element": {"Ti": {"mean_bond_A": 1.92, "shortest_bond_A": 1.826, "coordination": 5.4, "largest_shift_A": 0.59, "mean_PBEsol_born_charge_along_a_b_c_e": [5.93, 5.64, 5.44]}, "Te": {"mean_bond_A": 1.967, "shortest_bond_A": 1.892, "coordination": 3.8, "largest_shift_A": 0.35, "mean_PBEsol_born_charge_along_a_b_c_e": [5.17, 4.06, 6.92]}, "O": {"largest_shift_A": 0.86, "mean_PBEsol_born_charge_along_a_b_c_e": [-2.87, -2.62, -2.91]}}, "framework's_bonds": {"ideal": 48, "lost": 4, "new": 0}, "valence_edge": {"over_the_mean_potential_at_the_oxygen_cores_eV": 122.84, "elements'_shares": {"O": 0.8, "Te": 0.15, "Ti": 0.05}}, "conduction_edge": {"over_the_mean_potential_at_the_oxygen_cores_eV": 125.29, "elements'_shares": {"Ti": 0.95, "O": 0.05}}}, "changes": {"from": "anatase TiO₂, stress-free", "1000 over the mean static permittivity": {"r²SCAN+rVV10": 4.8, "PBEsol": 4.8, "LDA": 2.4, "methods_agree_on_the_sign": "yes"}, "the permittivity between fields of ±1 MV/cm along the most polarisable axis": {"r²SCAN+rVV10": -8.2, "PBEsol": -13.4, "LDA": -11.5, "methods_agree_on_the_sign": "yes"}, "the gap, in eV": {"r²SCAN+rVV10": -0.1, "PBEsol": -0.09, "LDA": -0.26, "HSE06": -0.19, "dielectric-dependent hybrid": 0.05, "methods_agree_on_the_sign": "no"}}, "r²SCAN+rVV10_structure": {"cell_A": [[3.861, 3.768, 0.448], [3.855, -3.763, -0.015], [-0.535, -0.578, -10.716]], "fractional_positions": {"Ti": "0.0204 0.4761 0.4913; 0.5227 0.9897 0.4821; 0.2296 0.2739 0.2587; 0.9583 0.9647 0.0446; 0.2917 0.7853 0.7054; 0.7273 0.7603 0.2679", "Te": "0.8054 0.2377 0.7388; 0.4446 0.5123 0.0112", "O": "0.9723 0.4935 0.2976; 0.0710 0.5330 0.6676; 0.1057 0.0452 0.7542; 0.4817 0.0086 0.3015; 0.1790 0.2170 0.0824; 0.2777 0.2565 0.4524; 0.5895 0.9753 0.6730; 0.9570 0.9927 0.2265; 0.2930 0.7573 0.5235; 0.1443 0.7048 0.9958; 0.4785 0.6249 0.8394; 0.7975 0.2355 0.5289; 0.6605 0.7747 0.0770; 0.7683 0.7414 0.4485; 0.7715 0.1251 0.9106; 0.4525 0.5145 0.2211"}}, "run_times": ["a search with the learned potential PET-MAD (24 atoms): 118 s on 16 vCPUs (Intel Xeon).", "PBEsol relaxation in VASP, 2 runs (24 atoms): 317 to 336 s each on 16 vCPUs (AMD EPYC).", "PBEsol forces on displaced atoms in VASP, 3 runs (24 atoms): 1,128 to 2,246 s each on 16 vCPUs (AMD EPYC).", "r²SCAN+rVV10 relaxation in VASP (24 atoms): 799 s on 16 vCPUs (AMD EPYC).", "PBEsol permittivity and Born charges by perturbation theory in VASP, 2 runs (24 atoms): 567 to 571 s each on 16 vCPUs (AMD EPYC).", "r²SCAN+rVV10 forces on displaced atoms in VASP, 3 runs (24 atoms): 663 to 1,657 s each on 16 vCPUs (AMD EPYC).", "r²SCAN+rVV10 relaxation under constant forces in VASP (24 atoms): 790 s on 16 vCPUs (AMD EPYC).", "r²SCAN+rVV10 levels on a fine mesh in VASP (24 atoms): 565 s on 16 vCPUs (AMD EPYC).", "PBEsol relaxation under constant forces in VASP (24 atoms): 208 s on 16 vCPUs (AMD EPYC).", "PBEsol levels on a fine mesh in VASP, 2 runs (24 atoms): 190 to 295 s each on 16 vCPUs (AMD EPYC, Intel Xeon).", "LDA relaxation in VASP (24 atoms): 267 s on 16 vCPUs (AMD EPYC).", "LDA forces on displaced atoms in VASP, 2 runs (24 atoms): 224 to 597 s each on 16 vCPUs (AMD EPYC, Intel Xeon).", "LDA permittivity and Born charges by perturbation theory in VASP (24 atoms): 1,661 s on 16 vCPUs (AMD EPYC).", "LDA relaxation under constant forces in VASP (24 atoms): 164 s on 16 vCPUs (AMD EPYC).", "LDA levels on a fine mesh in VASP (24 atoms): 272 s on 16 vCPUs (AMD EPYC).", "HSE06 single point in VASP (24 atoms): 816 s on 32 vCPUs (Intel Xeon).", "dielectric-dependent hybrid single point in VASP (24 atoms): 479 s on 32 vCPUs (Intel Xeon)."]}